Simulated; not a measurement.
{"formula": "CaPaMo2O8", "space_group": "I-4", "property": "orbital make-up of the electronic states", "method": {"name": "r²SCAN+U (U = 2.7 eV on Mo), with Löwdin's projections of the states", "program": "our DFT code", "known_error": "In our tests on eleven compounds of Cr to Ni, VASP's U, which acts on other orbitals than our DFT code's, gave the d states 1 to 9 points more of the valence edge, in one made the lowest empty state another band's, and moved the d states' centre up by up to 0.4 eV and the anion's p down by up to 0.6 in the five where those were compared, while another choice of orbitals often changes a share by 10 to 60% of itself."}, "notes": ["Our DFT code projects the states on free atoms' orbitals, made orthogonal by Löwdin's method, and our own script averages over energy, so counts and shares are approximate.", "A shell's centre is the mean energy of the middle 80% of its filled states, over all its element's atoms, and its marks are the means around their 10% and 90% points. Its count includes its share of the bonds, so a formally empty shell has one too.", "What a shell has below the lowest energy that is counted, as in the 2s bands of N, O and F, is left out, so its count can be short.", "Energies are from the valence-band top, and states are counted down to −12 eV. A shell may have gaps between its marks, so its centre is a mean and needn't be a level. Weight in a distant band can pull a mark far out, and the centre too.", "The U lowers the filled states of the shell that it acts on and raises the empty ones, so these figures depend on its size.", "In reality the 5f states of Pa are much changed by spin–orbit coupling and by correlation, which are left out, so their figures are only a rough guide.", "The shares of the highest filled and the lowest empty state are means over any states that are degenerate with them. Those within 0.3 eV can differ, since a flatter band nearby can outweigh that state.", "The rest of the states lies in shells that aren't named, such as most elements' outer s, or in no orbital, as between the atoms. Most metals' empty p shells aren't projected on, so their neighbours' counts and shares take in part of that weight.", "The empty d shell of Ca is projected on for the shares, and not for the counts.", "The d shells of Ca and Pa are wide enough to take in part of the neighbours' states, so their weight in the filled states can be too high.", "The remaining notes are on the crystal's structure and ground state.", "Few compounds of Pa have been made, so a missing competing phase is likelier than usual.", "The gap in r²SCAN+U may be too narrow, but a U on Mo or W can also open a gap in a crystal that is really a metal.", "r²SCAN+U can choose the wrong magnetic order, or give one to a crystal that really has none."], "caution": "The crystal's structure or ground state is in some doubt; see the notes after the results.", "values": {"filled_shells": {"Pa 6d": {"electrons_per_atom": 1.5, "centre_eV": -5.5, "lower_mark_eV": -6.7, "upper_mark_eV": -3.0}, "Pa 5f": {"electrons_per_atom": 1.4, "centre_eV": -3.74, "lower_mark_eV": -5.6, "upper_mark_eV": -0.7}, "Mo 4d": {"electrons_per_atom": 3.6, "centre_eV": -4.78, "lower_mark_eV": -6.7, "upper_mark_eV": -0.5}, "O 2p": {"electrons_per_atom": 4.8, "centre_eV": -4.28, "lower_mark_eV": -6.3, "upper_mark_eV": -2.4}}, "shares_within_0.3_eV_of_the_valence_band_top_percent": {"Mo 4d": 46, "O 2p": 40, "Pa 5f": 8, "Pa 6d": 2, "Ca 3d": 1, "the rest": 3}, "shares_within_0.3_eV_of_the_conduction_band_bottom_percent": {"Mo 4d": 51, "Pa 5f": 22, "O 2p": 21, "Pa 6d": 2, "Ca 3d": 1, "the rest": 3}, "shares_of_the_highest_filled_state_percent": {"O 2p": 48, "Mo 4d": 42, "Pa 5f": 8, "Ca 3d": 1, "the rest": 2}, "shares_of_the_lowest_empty_state_percent": {"Mo 4d": 52, "Pa 5f": 22, "O 2p": 20, "Pa 6d": 2, "Ca 3d": 1, "the rest": 3}, "other_spins_edge_below_the_valence_band_top_eV": 2.05, "other_spins_edge_above_the_conduction_band_bottom_eV": 0.46, "top_and_bottom_have_opposite_spins": false}, "structure": {"cell": {"a": 5.202, "c": 10.913}, "sites": [["Ca", "2a", 0, 0, 0], ["Pa", "2c", 0, 0.5, 0.25], ["Mo", "2b", 0, 0, 0.5], ["Mo", "2d", 0, 0.5, 0.75], ["O", "8g", 0.1857, 0.2401, 0.4098], ["O", "8g", 0.2008, 0.7584, 0.8364]], "relaxed_in": "r²SCAN+U (U = 2.7 eV on Mo)", "starting_structure": "a calculated one from the Alexandria database"}, "ground_state": {"method": "r²SCAN+U", "program": "our DFT code", "energy_above_hull_meV_per_atom": 134, "magnetic_order": "ferromagnetic"}, "notes_on_the_results": {"notes": ["The remaining notes are on the crystal's structure and ground state.", "The electrons with a U may settle in several states, and this is the lowest that a search found in this cell."]}, "run_times": {"this_property": ["Our DFT code, r²SCAN+U single point with density of states, 2 runs (12 atoms, 6×6×6 k-mesh, 12×12×12 k-mesh for the density of states, spin-polarised): 64 to 66 s each on 16 vCPUs (Intel Xeon).", "Of these, the runs added for the analysis of the shells (methods run: r²SCAN+U) used 17 vCPU-minutes.", "Of these, the runs added for the analysis of the band edges (methods run: r²SCAN+U) used 18 vCPU-minutes.", "A calculation may also rest on runs that weren't added for it."]}}